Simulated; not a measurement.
{"formula": "Sc8PtZn2", "space_group": "C2/m", "property": "a calculation that gave no result", "of": {"calculation": "magnetocrystalline anisotropy", "settings": {"functional": "r2SCAN", "self-consistent": false}}, "method": {"name": "magnetocrystalline anisotropy, for the crystal as relaxed in r²SCAN", "program": "dft"}, "caution": "The crystal's structure or ground state is in some doubt; see the notes after the results.", "structure": {"cell": {"a": 16.175, "b": 4.796, "c": 6.408, "beta": 110.46}, "sites": [["Sc", "4i", 0.0922, 0, 0.446], ["Sc", "4i", 0.1648, 0, 0.9681], ["Sc", "4i", 0.3028, 0, 0.6966], ["Sc", "4i", 0.4768, 0, 0.2197], ["Pt", "2a", 0, 0, 0], ["Zn", "4i", 0.3221, 0, 0.2991]], "relaxed_in": "r²SCAN", "starting_structure": "a calculated one from the Alexandria database"}, "ground_state": {"method": "r²SCAN", "program": "dft", "energy_above_hull_meV_per_atom": 62, "magnetic_order": "ferromagnetic", "kind_of_order_is_decided_in_this_method": false}, "notes_on_the_results": {"notes": ["The anisotropy is not settled, since the spins' response to spin–orbit coupling could not be solved.", "The remaining notes are on the crystal's structure and ground state.", "The magnetic order is undecided, since the lowest states are too close to rank with confidence. DFT often gives a metal weak moments that the real one lacks, so this one's may not be real."]}, "run_times": {"this_calculation": ["r²SCAN single point with force-theorem magnetic anisotropy, stopped by an error (11 atoms, 225 k-points, spin-polarised): 47 s on 16 vCPUs (AMD EPYC)."]}}